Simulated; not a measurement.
{"series": "The coherent twin boundary on (1 1 2) in bcc Fe, by biaxial strain", "what_changes": "the biaxial strain", "about": "These values are gathered from the members' own records, and the series may have further members that aren't given here. A pair of members is compared in the methods that have both. The methods disagree on it if two put it in opposite orders, each by more than any stated margin, and it's otherwise too close to tell if one is within that margin. Signs are counted likewise. A percentage is null where the mean size is within the margin. Agreement between methods doesn't show that they're right.", "quantities": [{"quantity": "the fault's energy, in mJ/m²", "methods_and_checks": [{"for": ["−2% of biaxial strain", "+2% of biaxial strain"], "about": "The strain lies in the fault's plane, and the crystal is free along the normal. Boundaries of this sort haven't been checked against measurements. The effect of strain or of carriers hasn't been checked against measurements."}, {"for": ["none"], "about": "Boundaries of this sort haven't been checked against measurements."}], "members": [{"member": "−2% of biaxial strain"}, {"member": "none"}, {"member": "+2% of biaxial strain"}]}]}